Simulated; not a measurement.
{"formula": "MgAu4Al2", "space_group": "P6_3/mmc", "property": "Bader charges", "method": {"name": "r²SCAN, with Bader's analysis of the density", "program": "our DFT code", "known_error": "In our tests on over 100 crystals, our DFT code's and VASP's mean charges of an element differed by 0.01 e in the median, and by about 0.3 e at most, in perchlorates, where our DFT code's match a calculation with all the electrons."}, "notes": ["Sites are numbered by element in the order of the structure's list, and are given only where an element's atoms differ by 0.05 e or more.", "A Bader charge is not an oxidation state: in a salt it's usually smaller, and in an alloy it also counts how the atoms share the space.", "Our own script averages the atoms' charges, and gives any maximum of the density on a bond between two like atoms of a non-metal or metalloid to those atoms.", "Electrons between the atoms, as in an electride, count as an atom's unless the density has a maximum there.", "The values leave out spin–orbit coupling."], "structure": {"cell": {"a": 4.516, "c": 13.409}, "sites": [["Mg", "2b", 0, 0, 0.25], ["Au", "2a", 0, 0, 0], ["Au", "2c", "1/3", "2/3", 0.25], ["Au", "4f", "1/3", "2/3", 0.6374], ["Al", "4f", "1/3", "2/3", 0.0591]], "relaxed_in": "r²SCAN", "starting_structure": "a calculated one from the Alexandria database"}, "values": {"mean_charges_e": {"Mg": 1.64, "Au": -1.35, "Al": 1.88}, "charges_of_unlike_sites_e": {"Au1": -1.57, "Au2": -1.58, "Au3": -1.13}, "mean_basin_volumes_Å3": {"Mg": 5.8, "Au": 24.8, "Al": 6.8}}, "ground_state": {"method": "r²SCAN", "program": "our DFT code", "energy_above_hull_meV_per_atom": 42, "magnetic_order": "none"}, "run_times": {"this_property": ["Our DFT code, r²SCAN single point with Bader charges (14 atoms, 484 k-points): 37 s on 4 vCPUs (AMD EPYC)."]}}